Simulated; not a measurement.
{"formula": "Ni5RuGa6", "space_group": "Cmmm", "property": "plasma frequency and Fermi velocity", "method": {"name": "r²SCAN", "program": "The DFT code and BoltzTraP2 26.3.1", "known_error": "In our tests on 28 metals, its plasma frequencies missed the measured ones by 13% in the median and were mostly too high, most of all in the magnets Fe and FeSn, at 1.7 and 2.6 times the measured."}, "notes": ["BoltzTraP2 interpolated the bands from 1632 irreducible k-points. The sums over the Fermi surface are at 300 K, without spin–orbit coupling. The plasma frequency is Drude's, unscreened. All electrons are taken to have one mean free path λ, which isn't calculated. Correlations that make electrons heavier are left out."], "structure": {"cell": {"a": 4.145, "b": 12.492, "c": 5.672}, "sites": [["Ni", "2a", 0, 0, 0], ["Ni", "4i", 0, 0.3307, 0], ["Ni", "4j", 0, 0.3365, 0.5], ["Ru", "2d", 0, 0, 0.5], ["Ga", "4l", 0, 0.5, 0.2398], ["Ga", "8n", 0, 0.1697, 0.2482]], "relaxed_in": "r²SCAN", "starting_structure": "a calculated one from the Alexandria database"}, "values": {"plasma_frequency_eV": 4.78, "rms_fermi_velocity_1e5_m_per_s": 5.04, "resistivity_times_mean_free_path_1e-16_ohm_m2": 11.7, "lowest_plasma_frequency_eV": 4.37, "highest_plasma_frequency_eV": 5.46, "resistivity_times_mean_free_path_along_best_axis_1e-16_ohm_m2": 9.55, "resistivity_times_mean_free_path_along_worst_axis_1e-16_ohm_m2": 13.9}, "ground_state": {"method": "r²SCAN", "program": "dft", "energy_above_hull_meV_per_atom": 55, "magnetic_order": "none"}, "notes_on_the_results": {"notes": ["The plasma frequency is 5.46 eV along a, 4.42 along c and 4.37 along b, with a root mean square of 4.78. On their own k-mesh, these sums have 0.42 states per eV and atom at the Fermi level.", "The resistivity times λ is 9.55 × 10⁻¹⁶ Ω m² along a, 12.5 along c and 13.9 along b, with a harmonic mean of 11.7."]}, "run_times": {"this_property": ["r²SCAN single point with band energies, 8 runs (12 atoms, 320 k-points): from 10 s (bands at 240 k-points) to 34 s (bands at 816 k-points) on 16 vCPUs, summing to 2.6 min.", "BoltzTraP2, band interpolation and Boltzmann transport, 4 runs (12 atoms, 7 bands): from 6 s (99 irreducible k-points) to 24 s (1,632 irreducible k-points) on 4 vCPUs (AMD EPYC), summing to 47 s.", "Together these used 44 vCPU-minutes."]}}